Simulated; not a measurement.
{"formula": "Hf6IrTe2", "space_group": "P-62m", "property": "Bader charges", "method": {"name": "r²SCAN, with Bader's analysis of the density", "program": "our DFT code", "known_error": "In our tests on over 100 crystals, our DFT code's and VASP's mean charges of an element differed by 0.01 e in the median, and by about 0.3 e at most, in perchlorates, where our DFT code's match a calculation with all the electrons."}, "notes": ["Sites are numbered by element in the order of the structure's list, and are given only where an element's atoms differ by 0.05 e or more.", "A Bader charge is not an oxidation state: in a salt it's usually smaller, and in an alloy it also counts how the atoms share the space.", "Our own script averages the atoms' charges, and gives any maximum of the density on a bond between two like atoms of a non-metal or metalloid to those atoms.", "Electrons between the atoms, as in an electride, count as an atom's unless the density has a maximum there.", "The values leave out spin–orbit coupling."], "structure": {"cell": {"a": 7.756, "c": 3.626}, "sites": [["Hf", "3f", 0.4033, 0, 0], ["Hf", "3g", 0.7514, 0, 0.5], ["Ir", "1a", 0, 0, 0], ["Te", "2d", "1/3", "2/3", 0.5]], "relaxed_in": "r²SCAN", "starting_structure": "a calculated one from the Alexandria database"}, "values": {"mean_charges_e": {"Hf": 1.03, "Ir": -2.72, "Te": -1.73}, "charges_of_unlike_sites_e": {"Hf1": 0.92, "Hf2": 1.14}, "mean_basin_volumes_Å3": {"Hf": 17.3, "Ir": 26.8, "Te": 29.1}}, "ground_state": {"method": "r²SCAN", "program": "our DFT code", "energy_above_hull_meV_per_atom": 41, "magnetic_order": "none"}, "run_times": {"this_property": ["Our DFT code, r²SCAN single point with Bader charges (9 atoms, 686 k-points): 49 s on 4 vCPUs (AMD EPYC)."]}}